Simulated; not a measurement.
{"formula": "Ag2PdSn", "space_group": "F-43m", "property": "Mössbauer parameters", "of": {"nucleus": "119Sn"}, "method": {"name": "r²SCAN", "program": "dft", "known_error": "In our tests its isomer shifts missed 27 measured ones by 0.12 mm/s on average, and its splittings were typically a quarter off, and too large for tin(II)."}, "notes": ["The parameters are for atoms at rest. Velocities are for the γ ray of 23.87 keV.", "The isomer shift is against CaSnO₃ or SnO₂, from the density at the nucleus by a straight line that is fitted to the measured shifts of 27 sites. How well it ranks similar crystals hasn't been tested.", "The values leave out spin–orbit coupling."], "values": {"sites": {"Sn": {"isomer_shift_mm_per_s": 1.76, "quadrupole_splitting_mm_per_s": 0}}}, "structure": {"cell": {"a": 6.565}, "sites": [["Ag", "4a", 0, 0, 0], ["Ag", "4c", 0.25, 0.25, 0.25], ["Pd", "4b", 0.5, 0.5, 0.5], ["Sn", "4d", 0.75, 0.75, 0.75]], "relaxed_in": "r²SCAN", "starting_structure": "a calculated one from the Open Quantum Materials Database"}, "ground_state": {"method": "r²SCAN", "program": "dft", "energy_above_hull_meV_per_atom": 99, "magnetic_order": "none"}, "notes_on_the_results": {"notes": ["By Löwdin's projections, Sn's valence shell holds 1.52 s and 3.13 p electrons. These counts move charge from anions to cations, so they compare only between sites with like neighbours, and to about 0.03 electron. In a few test crystals an s electron was worth about +3.6 mm/s of shift, and a p electron −0.4."]}, "run_times": {"this_property": ["r²SCAN single point with electric field gradients, 2 runs (4 atoms): 14 s (18×18×18 k-mesh) and 28 s (24×24×24 k-mesh) on 4 vCPUs (Intel Xeon).", "r²SCAN single point (4 atoms, 14×14×14 k-mesh): 20 s on 4 vCPUs (Intel Xeon).", "Together these used 4.1 vCPU-minutes."]}}